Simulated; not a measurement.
{"formula": "LaIrAl", "space_group": "Pbcm", "property": "plasma frequency and Fermi velocity", "method": {"name": "r²SCAN", "program": "The DFT code and BoltzTraP2 26.3.1", "known_error": "In our tests on 28 metals, its plasma frequencies missed the measured ones by 13% in the median and were mostly too high, most of all in the magnets Fe and FeSn, at 1.7 and 2.6 times the measured."}, "notes": ["BoltzTraP2 interpolated the bands from 6596 irreducible k-points. The sums over the Fermi surface are at 300 K, without spin–orbit coupling. The plasma frequency is Drude's, unscreened. All electrons are taken to have one mean free path λ, which isn't calculated. Correlations that make electrons heavier are left out."], "values": {"plasma_frequency_eV": 3.23, "rms_fermi_velocity_1e5_m_per_s": 4.37, "resistivity_times_mean_free_path_1e-16_ohm_m2": 22.4, "lowest_plasma_frequency_eV": 1.7, "highest_plasma_frequency_eV": 3.97, "resistivity_times_mean_free_path_along_best_axis_1e-16_ohm_m2": 15.1, "resistivity_times_mean_free_path_along_worst_axis_1e-16_ohm_m2": 59.4}, "structure": {"cell": {"a": 5.873, "b": 7.734, "c": 5.689}, "sites": [["La", "4d", 0.1462, 0.0911, 0.25], ["Ir", "4d", 0.3454, 0.4771, 0.25], ["Al", "4c", 0.5859, 0.25, 0]], "relaxed_in": "r²SCAN", "starting_structure": "a calculated one from the Open Quantum Materials Database"}, "ground_state": {"method": "r²SCAN", "program": "dft", "energy_above_hull_meV_per_atom": 0, "magnetic_order": "none"}, "notes_on_the_results": {"notes": ["The plasma frequency is 3.97 eV along c, 3.57 along b and 1.70 along a, with a root mean square of 3.23. On their own k-mesh, these sums have 0.45 states per eV and atom at the Fermi level.", "The resistivity times λ is 15.1 × 10⁻¹⁶ Ω m² along c, 19.8 along b and 59.4 along a, with a harmonic mean of 22.4."]}, "run_times": {"this_property": ["r²SCAN single point with band energies, 17 runs (12 atoms, 200 k-points): from 13 s (bands at 60 k-points) to 97 s (bands at 1,099 k-points) on 16 vCPUs, summing to 11 min.", "BoltzTraP2, band interpolation and Boltzmann transport, 5 runs (12 atoms): from 3 s (8 bands, 148 irreducible k-points) to 34 s (8 bands, 2,448 irreducible k-points) on 4 vCPUs (AMD EPYC), summing to 51 s.", "BoltzTraP2, band interpolation and Boltzmann transport (12 atoms, 8 bands, 6,596 irreducible k-points): 2.1 min on 32 vCPUs (AMD EPYC).", "Together these used 4.0 vCPU-hours."]}}